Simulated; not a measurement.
{"material": "PdGa", "space_group": "P2_13 (198)", "method": "Plane-wave PAW DFT in our DFT code, on a perfect, fully ordered crystal, which may really be disordered, or stable only at another pressure or temperature. The main method, r²SCAN, relaxed it at 0 K within its space group, and searched its primitive cell for a lower electronic or magnetic state. Its Fermi surface is in r²SCAN, PBEsol, LAK (the meta-GGA of Lebeda, Aschebrock and Kümmel), HSE06 and r²SCAN with spin–orbit coupling, all from that structure and any moments, with no further search. Spin–orbit coupling is left out unless it's named. The interpolated bands were cut into sheets at a row of energies, for a thermal mean at 295 K, and Chambers's formula was summed over the electrons' semiclassical orbits on them, without magnetic breakdown. Except in any section on phonons, the scattering isn't calculated. Every state is assumed to have either the same mean free path λ or the same relaxation time, whose size then cancels from the weak-field Hall coefficient. In r²SCAN with spin–orbit coupling the sheets are the program's coarser ones, since the run with the usual ones failed. The Hall tensors for assumed scattering in r²SCAN with spin–orbit coupling, at 295 K, and any bands' parts of them, come instead from further runs, in which our own code summed the weak-field limit of Chambers's formula over the sheets' triangles, with no orbits. Those sheets were cut at the usual accuracy, though in r²SCAN with spin–orbit coupling without the program's optional refinement.", "definitions": "The Hall tensor R is that of E = (R B) × J, and is negative for electrons. Its mean is a third of its trace. The Hall density is 1/|eR|, from that mean, and counts the carriers only for a single round pocket. ρλ is the resistivity times an equal path, and its mean is that of the mean conductivity. The Hall mobility is the size of the mean R over the mean resistivity, so in an anisotropic metal it mixes directions. It's left out where the anisotropy is extreme, or puts it above the mobility for every choice of axes. The ballistic conductance is per area of the named plane. x lies along a, y in the plane of a and b, and z at right angles to both.", "tests": "Our tests, as shares of a Hall tensor's largest component (or of 0.5e-10 m³/C, if that is more), for assumed scattering: in the main method, finer meshes and sheets moved about 4,000 metals' tensors at 0 K by a median 0.3%, about one in 100 by over 10%, and the worst by 56%. Our own sum over the triangles stands in for the orbits where the usual sheets failed, where ρλ differs over tenfold between directions, or where the tensors at 0 and 295 K lie very far apart. In PBEsol, VASP with BoltzTraP2 repeated 131 cells of up to 8 atoms within a median 2.5% for equal paths and 5% for equal times, though a tenth were over about 20% off, and the worst 73%. The finer settings moved the mean transverse magnetoresistance at 100 T nm by a median 0.3% of itself and up to 20%, where it's over 0.001%. HSE06's k-mesh is twice as coarse as the others', and neither it nor the phonons' meshes were tested.", "lab_check": "Our Hall coefficients missed their lab check, which was fixed beforehand for equal paths. In 15 nonmagnetic compounds at room temperature, two of them silicides and none an aluminide, the main method's differed from the measured ones by a median 59%, with one sign wrong, and 5 of 14 elements' signs were wrong too. For equal times the compounds' differed by 57%, with no sign wrong. With the phonons' own scattering they differed by 39%, with no sign wrong, in the 14 that gave a value. Most of the measurements are of films or were read off figures, and three doubtful ones were left out. Other studies of three of our worst misses, which we looked for only afterwards, differ from those used by up to tenfold and lie nearer to ours, so these figures may overstate our errors up to twofold.", "series": ["The Ga–Pd system: Hall coefficients", "Crystals in P2_13 with 4 Pd and 4 X in the primitive cell: Hall coefficients"], "with_the_phonons'_scattering": {"method": "The linearised Boltzmann equation was solved at 295 K, at each functional's own 0 K lattice and without spin–orbit coupling, with harmonic phonons and their couplings from density-functional perturbation theory. It leaves out thermal expansion, anharmonicity, defects and all other scattering. The mean free path is ρλ over the resistivity, averaged over three axes.", "by_method": {"r²SCAN": {"Hall_coefficient_1e-10_m3_C": 1.58, "resistivity_uohm_cm": 14.4, "mean_free_path_nm": 11.2, "Hall_mobility_cm2_V_s": 11.0, "cell_lengths_A": [4.904, 4.904, 4.904]}}, "the_resistivity's_lab_check": "This method missed its lab check. At room temperature the main method differed from the measured phonon-limited resistivities of 10 compounds by a factor of 1.6 on average (7 too low). Studies of one compound can differ by 70%. It differed from 16 less certain values, most of which include defects' resistance, by a factor of 1.9 on average (15 too low)."}, "Hall_coefficient_at_295_K_for_assumed_scattering_1e-10_m3_C": {"r²SCAN": {"equal_mean_free_paths": 6.02, "equal_relaxation_times": 3.41}, "PBEsol": {"equal_mean_free_paths": 6.29, "equal_relaxation_times": 4.03}, "LAK": {"equal_mean_free_paths": 5.78, "equal_relaxation_times": 2.86}, "HSE06": {"equal_mean_free_paths": 6.02, "equal_relaxation_times": 2.9}, "r²SCAN with spin–orbit coupling": {"equal_mean_free_paths": 6.07, "equal_relaxation_times": 3.45}}, "its_mean_for_equal_paths": {"sign": "All 5 methods with a value have it positive, though they share that assumption.", "range_across_methods_1e-10_m3_C": 0.51, "as_percent_of_their_mean_size": 8.4}, "from_that_mean": {"r²SCAN": {"sign": "as of holes", "Hall_density_1e22_per_cm3": 1.04, "Hall_density_per_atom": 0.153, "Hall_mobility_for_each_nm_of_path_cm2_V_s": 3.74}, "PBEsol": {"sign": "as of holes", "Hall_density_1e22_per_cm3": 0.993, "Hall_density_per_atom": 0.146, "Hall_mobility_for_each_nm_of_path_cm2_V_s": 3.82}, "LAK": {"sign": "as of holes", "Hall_density_1e22_per_cm3": 1.08, "Hall_density_per_atom": 0.159, "Hall_mobility_for_each_nm_of_path_cm2_V_s": 3.66}, "HSE06": {"sign": "as of holes", "Hall_density_1e22_per_cm3": 1.04, "Hall_density_per_atom": 0.153, "Hall_mobility_for_each_nm_of_path_cm2_V_s": 3.8}, "r²SCAN with spin–orbit coupling": {"sign": "as of holes", "Hall_density_1e22_per_cm3": 1.03, "Hall_density_per_atom": 0.152, "Hall_mobility_for_each_nm_of_path_cm2_V_s": 3.72}}, "by_band_in_r²SCAN_for_equal_paths": {"about": "The bands near the Fermi level, upwards in energy, but for those with next to no part. Two that a screw axis sticks together on a face of the zone count as one.", "bands": [{"percent_of_the_conductivity": 64.9, "part_of_the_mean_Hall_coefficient_1e-10_m3_C": 8.82}, {"percent_of_the_conductivity": 35.1, "part_of_the_mean_Hall_coefficient_1e-10_m3_C": -2.8}]}, "magnetoresistance": {"about": "The rise of the resistivity in a field, in % and to no finer than 0.001, for equal paths. It depends only on the field times the path. A mean is over fields and currents along x, y and z. These values have no lab check.", "transverse_mean": {"r²SCAN": {"100 T nm": 1.7, "1000 T nm": 64.0}, "PBEsol": {"100 T nm": 1.7, "1000 T nm": 64.0}, "LAK": {"100 T nm": 1.7, "1000 T nm": 63.0}, "HSE06": {"100 T nm": 1.7, "1000 T nm": 64.0}, "r²SCAN with spin–orbit coupling": {"100 T nm": 2.4, "1000 T nm": 74.0}}, "longitudinal_mean": {"r²SCAN": {"100 T nm": 0.68, "1000 T nm": 16.0}, "PBEsol": {"100 T nm": 0.65, "1000 T nm": 15.0}, "LAK": {"100 T nm": 0.69, "1000 T nm": 16.0}, "HSE06": {"100 T nm": 0.71, "1000 T nm": 16.0}, "r²SCAN with spin–orbit coupling": {"100 T nm": 0.65, "1000 T nm": 11.0}}}, "Fermi_surface": {"r²SCAN": {"rho_lambda_1e-16_ohm_m2": 16.1, "mean_speed_1e5_m_s": 7.23, "ballistic_conductance_1e15_S_m2": {"(001)": 0.474, "(110)": 0.451, "(111)": 0.472}}, "PBEsol": {"rho_lambda_1e-16_ohm_m2": 16.5, "mean_speed_1e5_m_s": 6.79, "ballistic_conductance_1e15_S_m2": {"(001)": 0.462, "(110)": 0.441, "(111)": 0.462}}, "LAK": {"rho_lambda_1e-16_ohm_m2": 15.8, "mean_speed_1e5_m_s": 7.35, "ballistic_conductance_1e15_S_m2": {"(001)": 0.483, "(110)": 0.459, "(111)": 0.48}}, "HSE06": {"rho_lambda_1e-16_ohm_m2": 15.9, "mean_speed_1e5_m_s": 8.46, "ballistic_conductance_1e15_S_m2": {"(001)": 0.48, "(110)": 0.458, "(111)": 0.48}}, "r²SCAN with spin–orbit coupling": {"rho_lambda_1e-16_ohm_m2": 16.3, "mean_speed_1e5_m_s": 7.1, "ballistic_conductance_1e15_S_m2": {"(001)": 0.465, "(110)": 0.447, "(111)": 0.465}}}, "at_0_K": {"Hall_coefficient_1e-10_m3_C": {"r²SCAN": {"equal_mean_free_paths": 6.06, "equal_relaxation_times": 3.48}}, "largest_change_of_a_component_with_finer_meshes_and_sheets_in_r²SCAN": {"equal_mean_free_paths": {"1e-10_m3_C": 0.01, "percent_of_the_largest_component": 0.2}, "equal_relaxation_times": {"1e-10_m3_C": 0.003, "percent_of_the_largest_component": 0.1}}}, "copper_calculated_likewise": {"Hall_coefficient_at_295_K_1e-10_m3_C": {"with_the_phonons'_scattering": {"r²SCAN": -0.399, "PBEsol": -0.389, "RPBE": -0.477}, "equal_mean_free_paths": {"r²SCAN": -0.357, "PBEsol": -0.358, "LAK": -0.35, "HSE06": -0.375}, "equal_relaxation_times": {"r²SCAN": -0.452, "PBEsol": -0.453, "LAK": -0.444, "HSE06": -0.472}}, "transverse_magnetoresistance_at_100_T_nm_percent": {"r²SCAN": 0.027, "PBEsol": 0.027, "LAK": 0.027, "HSE06": 0.028}}, "structure_in_r²SCAN": {"conventional_cell": {"lengths_A": [4.9041, 4.9041, 4.9041], "angles_deg": [90.0, 90.0, 90.0]}, "primitive_vectors_A": [[4.9041, 0.0, 0.0], [0.0, 4.9041, 0.0], [0.0, 0.0, 4.9041]], "fractional_sites": [["Pd", 0.358, 0.358, 0.358], ["Pd", 0.142, 0.642, 0.858], ["Pd", 0.642, 0.858, 0.142], ["Pd", 0.858, 0.142, 0.642], ["Ga", 0.657, 0.657, 0.657], ["Ga", 0.843, 0.343, 0.157], ["Ga", 0.343, 0.157, 0.843], ["Ga", 0.157, 0.843, 0.343]]}, "run_times": ["r²SCAN relaxation of the crystal, with a search for lower electronic states, in our DFT code (8 atoms): 126 s on 32 vCPUs (Intel Xeon).", "r²SCAN Fermi sheets at 295 K, with their orbits in a magnetic field, in our DFT code (8 atoms): 182 s on 16 vCPUs (AMD EPYC 9755).", "r²SCAN Fermi sheets at 0 K, with their orbits in a magnetic field, in our DFT code, 2 runs (8 atoms): 30 to 85 s each on 16 vCPUs (AMD EPYC 9755, Intel Xeon).", "PBEsol Fermi sheets at 295 K, with their orbits in a magnetic field, in our DFT code (8 atoms): 74 s on 16 vCPUs (AMD EPYC).", "LAK Fermi sheets at 295 K, with their orbits in a magnetic field, in our DFT code (8 atoms): 76 s on 16 vCPUs (Intel Xeon).", "HSE06 Fermi sheets at 295 K, with their orbits in a magnetic field, in our DFT code (8 atoms): 262 s on 16 vCPUs (Intel Xeon).", "r²SCAN with spin–orbit coupling Fermi sheets at 295 K, with their orbits in a magnetic field, in our DFT code, in which at least one calculation stopped for want of memory: 100 s on 16 vCPUs (AMD EPYC).", "r²SCAN with spin–orbit coupling Fermi sheets at 295 K, with their orbits in a magnetic field, in our DFT code (8 atoms): 61 s on 16 vCPUs (Intel Xeon).", "r²SCAN phonons and their Hall coefficient, in our DFT code (8 atoms): 1,934 s on 32 vCPUs (AMD EPYC).", "r²SCAN with spin–orbit coupling Fermi sheets at 295 K, for the sum over their triangles, in our DFT code (8 atoms): 120 s on 16 vCPUs (Intel Xeon)."]}